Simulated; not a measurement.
{"formula": "C6H10O3", "space_group": "P3_2", "property": "band gap", "method": {"name": "HSE06, without phonons or spin–orbit coupling, but for the values that name the coupling", "program": "dft", "known_error": "In our tests on crystals of molecules or rare-gas atoms, HSE06's gap was 2 to 4.6 eV narrower than our G₀W₀'s and 3.8 narrower than one measured band gap, though 0.3 above one edge of absorption."}, "values": {"band_gap_eV": 6.28, "gap_type": "direct", "valence_top_at": "Γ", "conduction_bottom_at": "Γ", "least_direct_gap_eV": 6.28, "band_gap_with_spin_orbit_eV": 6.28}, "structure": {"cell": {"a": 9.548, "c": 5.949}, "sites": [["C", "3a", 0.0057, 0.3481, 0], ["C", "3a", 0.0765, 0.4923, 0.8393], ["C", "3a", 0.1157, 0.3816, 0.2017], ["C", "3a", 0.2295, 0.0395, 0.2041], ["C", "3a", 0.3524, 0.1962, 0.0937], ["C", "3a", 0.4686, 0.1648, 0.4078], ["H", "3a", 0.0363, 0.8421, 0.1196], ["H", "3a", 0.0699, 0.2785, 0.3162], ["H", "3a", 0.0899, 0.5994, 0.9256], ["H", "3a", 0.126, 0.4844, 0.2969], ["H", "3a", 0.1951, 0.518, 0.7797], ["H", "3a", 0.1645, 0.0715, 0.3297], ["H", "3a", 0.1761, 0.7628, 0.4805], ["H", "3a", 0.4253, 0.2057, 0.5496], ["H", "3a", 0.4705, 0.0003, 0.0256], ["H", "3a", 0.5866, 0.1801, 0.4454], ["O", "3a", 0.0655, 0.1902, 0.7083], ["O", "3a", 0.3395, 0.2541, 0.9184], ["O", "3a", 0.4873, 0.2683, 0.215]], "relaxed_in": "r²SCAN+rVV10", "starting_structure": "a measured one from the Crystallography Open Database"}, "ground_state": {"method": "r²SCAN+rVV10", "program": "dft", "energy_above_hull_meV_per_atom": 152, "band_gap_eV": 4.99, "magnetic_order": "none"}, "notes_on_the_results": {"notes": ["Spin–orbit coupling doesn't change the gap in r²SCAN on this structure, and so is taken not to change HSE06's.", "The remaining notes are on the crystal's structure and ground state.", "Its volume ends 6% smaller than in the measured structure from which it began. The calculation leaves out thermal and zero-point expansion.", "Another structure of this formula, a measured one (COD 1564307) in space group P2_1/c, made of separate C₆H₁₀O₃ molecules whose atoms are bonded differently, lies 21 meV per atom below the crystal."]}, "run_times": {"this_property": ["HSE06 single point with band energies (57 atoms, 16 k-points, bands at 1 k-point): 47 s on 16 vCPUs (Intel Xeon).", "r²SCAN single point (57 atoms, 24 k-points): 24 s on 4 vCPUs (Intel Xeon).", "r²SCAN single point (57 atoms, 112 k-points): 23 s on 16 vCPUs (Intel Xeon).", "r²SCAN single point with band energies, 2 runs (57 atoms, 24 k-points): 13 s (bands at 3 k-points) and 14 s (bands at 30 k-points) on 16 vCPUs (Intel Xeon).", "r²SCAN+SOC single point with band energies (57 atoms, 24 k-points, with a search for the band edges over many further k-points): 35 s on 16 vCPUs (AMD EPYC).", "Together these used 37 vCPU-minutes.", "Of these, the runs added for a study of the band edges with spin–orbit coupling (methods run: r²SCAN, r²SCAN+SOC) used 24 vCPU-minutes.", "A calculation may also rest on runs that weren't added for it."]}}